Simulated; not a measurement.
{"property": "formation energy and charge levels of a defect in a 2D semiconductor or insulator", "host": "monolayer HfS₂ (1T)", "formula": "HfS2", "defect": "an adatom of Pt", "symbol": "Pt_ad", "series": ["Adatoms on monolayer HfS₂, with what is put in changing", "Monolayers with Pt as an adatom, with the host changing"], "method": "Plane-wave PAW DFT in our DFT code, on a free-standing monolayer that repeats only in its plane, with no symmetry and no vibrations. r²SCAN+rVV10 made 107 rough relaxations in a cell of 36 sites at one k-point, from different sites, remade bonds, random moves and net spins, and from the lowest neutral shapes among 120 relaxations in the learned potential PET-MAD and in another. r²SCAN+rVV10 relaxed the lowest few at each charge in the main cell of 108 sites at Γ, and HSE06, which has no dispersion here, relaxed the lowest few of those, and each charge's shape at the next. r²SCAN+rVV10 also tried HSE06's lowest. rev-vdW-DF2 relaxed only r²SCAN+rVV10's lowest, or failing that HSE06's. Each of these three functionals has its own lattice, which is held. Forces were brought under 0.025 eV/Å. The charges from −2 to +2 were tried. The screened hybrid is a single point on HSE06's structure. It is r²SCAN with a share of exact exchange that follows the sheet's calculated screening, from 10% at short range to 100% at long range. Spin–orbit coupling is only in the values that name it, which are single points with any moment along the normal. Each listed charge's lowest state in the main cell was tested by our DFT code's search for lower electronic states. A charged cell is corrected to a lone defect by our own form of the dielectric-slab correction (after Komsa and others, Phys. Rev. X 4, 031044), with r²SCAN+rVV10's static polarisabilities and the far atoms' potentials.", "lab_check_and_known_error": "This kind missed its lab check for levels, sites and ionisation energies, and passed it for the type of doping. The levels were measured by tunnelling in Mo and W dichalcogenides on substrates, while these sheets are free, and are themselves uncertain by 0.1 to 0.35 eV. With spin–orbit shifts added, HSE06's one-electron levels missed 21 measured depths by 0.30 eV on average (14% of the gap, against a mark of 10%), mostly by being shallower, and ordered 87% of clearly different pairs rightly. Its charge transition levels missed 12 by 0.29 eV (15%), the screened hybrid's by 0.27 (14%), and both ordered only 55% rightly. HSE06 had the measured type of doping in 24 of 26 cases, and the site, shape or spin in 10 of 14, some of them measured on thicker crystals, and two hosts' ionisation energies missed by 3% on average. Before doubtful measurements were set aside those were 25 of 29, 10 of 15 and, for three hosts, 6%. No formation energy was checked against a measurement. In r²SCAN+rVV10, and mostly in Mo and W dichalcogenides, a cell about twice as large moved formation energies and levels by 0.02 eV on average (under 1% of the mean energy or gap), though a shallow carrier's can move by 0.2. In that functional VASP repeated 49 formation energies to 0.02 eV on average (0.7% of their mean size), and 99 levels to under 0.01 eV (0.3% of the gap). In 59 cases from across this kind, a search with three times the starts found an HSE06 state that was over 0.1 eV lower (4% of a typical gap) at 10 of 195 charges, by up to 0.85 eV, though at none in a Mo or W dichalcogenide.", "definitions": "A defect counts as named while its guests stay near their sites and no other atom leaves its own by most of a bond. Other defects of the same atoms, such as swaps, weren't searched in full. Charge transition levels are thermodynamic, between the lowest shapes and spins found at each charge, and include the weakly screened energy of charging a sheet in vacuum. Of the band gaps, only the screened hybrid's and G₀W₀'s have that energy too, so a level just beyond another method's edge (a negative depth) can be inside a free sheet's gap. The screened hybrid's depths can be a few tenths of an eV too large, as its gap is mostly wider than G₀W₀'s and lacks spin–orbit coupling. A substrate or a dielectric would narrow the gap, and make donors and acceptors shallower. A carrier spreads over the cell if its mean weight on the outer half of the atoms is over 60% of that on all. A charge that is only such a carrier isn't counted, and a method that doesn't hold a charge has no value for its levels. A defect that is positive at mid-gap acts as a donor, and one that is negative as an acceptor, while a neutral one may still be a deep trap. There two charges are given where a level lies within 0.1 eV, and a neutral defect's spread carrier counts as given up. The screening length is 2π times the in-plane polarisability. One-electron levels are Kohn–Sham eigenvalues above that method's valence band, aligned by the far atoms with no charge correction. They're among the ten bands on either side of the last filled one, less those that spread over the cell. Without spin or spin–orbit coupling each holds two electrons. HSE06's solid reservoirs have r²SCAN+rVV10's cells, which are scaled to its own minimum unless they hold layers, chains or molecules. In a limit that is rich in one of the host's elements, the monolayer sets the other's, and no further compound is considered. A method in which the monolayer is unstable against its elements has no such limits. Heights count from the bent sheet, and nearest atoms are in Å from the defect's middle, with z along the normal. Moments are Hirshfeld's. A small v is a vacancy.", "notes": ["HSE06 suits metals poorly, so its formation energies that rest on metallic Pt are less sure, though the levels don't rest on that. In HSE06, r²SCAN+rVV10 and rev-vdW-DF2 that metal has a cohesion of about 4.9, 6.1 and 5.9 eV an atom."], "host_values": {"lattice_constants_Å": {"HSE06": [3.649], "r²SCAN+rVV10": [3.633], "rev-vdW-DF2": [3.629]}, "bonds_in_HSE06_Å": {"Hf–S": [2.55]}, "band_gap_eV": {"HSE06": 2.18, "screened hybrid": 3.05, "r²SCAN+rVV10": 1.63, "rev-vdW-DF2": 1.22, "r²SCAN+rVV10 with spin–orbit coupling": 1.56, "G₀W₀ from r²SCAN, on HSE06's structure": 3.04}, "valence_band_from_the_vacuum_eV": {"HSE06": -7.06, "screened hybrid": -7.5, "r²SCAN+rVV10": -6.71, "rev-vdW-DF2": -6.52, "r²SCAN+rVV10 with spin–orbit coupling": -6.64}, "static_screening_length_in_r²SCAN+rVV10_Å": 101.8, "carriers_trapped_by_the_perfect_sheet": {"about": "In the same cells and methods, the sheet with no defect was searched for a pair of holes or of electrons that traps itself, from joined atoms and broken bonds, and in HSE06 for a single carrier, from a few distortions. A positive depth means that they are lower trapped than in the band, and a negative one that the state is metastable. No barrier to trapping was calculated, and none of this was checked against a measurement.", "states": [{"carriers": "two holes", "structure_in_HSE06": "Of the host's atoms, these have drawn together: S–S from 3.65 to 2.09 Å. Of the host's atoms, these have drawn apart: Hf–S from 2.55 to 3.66 Å (×2). The sheet bends by 0.2 Å across the cell.", "transition": "(+2/0)", "above_the_valence_band_eV": {"HSE06": -0.27, "screened hybrid": 0.06, "r²SCAN+rVV10": -0.7}}]}, "formation_energy_eV_per_formula_unit": {"HSE06": -5.32, "r²SCAN+rVV10": -5.21, "rev-vdW-DF2": -4.72}}, "formation_energy_when_neutral_eV": {"from fcc Pt": {"HSE06": 0.99, "r²SCAN+rVV10": 1.47, "rev-vdW-DF2": 1.28}}, "energy_released_as_the_free_neutral_atom_joins_the_sheet_eV": {"HSE06": 3.86, "r²SCAN+rVV10": 4.63, "rev-vdW-DF2": 4.62}, "charge_with_the_Fermi_level_at_mid_gap": {"HSE06": "0", "screened hybrid": "0", "r²SCAN+rVV10": "0", "rev-vdW-DF2": "0"}, "charges_stable_within_the_gap": {"HSE06": [1, 0], "screened hybrid": [2, 1, 0, -1]}, "charge_transition_levels": [{"transition": "(+2/+1)", "from_the_vacuum_eV": {"HSE06": -7.1, "screened hybrid": -7.12, "r²SCAN+rVV10": -7.02, "rev-vdW-DF2": -6.99, "r²SCAN+rVV10 with spin–orbit coupling": -6.99}, "above_the_valence_band_eV": {"HSE06": -0.04, "screened hybrid": 0.38, "r²SCAN+rVV10": -0.31, "rev-vdW-DF2": -0.47, "r²SCAN+rVV10 with spin–orbit coupling": -0.35}, "below_the_conduction_band_eV": {"HSE06": 2.23, "screened hybrid": 2.68, "r²SCAN+rVV10": 1.94, "rev-vdW-DF2": 1.69, "r²SCAN+rVV10 with spin–orbit coupling": 1.91}}, {"transition": "(+1/0)", "from_the_vacuum_eV": {"HSE06": -6.75, "screened hybrid": -6.76, "r²SCAN+rVV10": -6.62, "rev-vdW-DF2": -6.55, "r²SCAN+rVV10 with spin–orbit coupling": -6.59}, "above_the_valence_band_eV": {"HSE06": 0.31, "screened hybrid": 0.74, "r²SCAN+rVV10": 0.09, "rev-vdW-DF2": -0.03, "r²SCAN+rVV10 with spin–orbit coupling": 0.05}, "below_the_conduction_band_eV": {"HSE06": 1.87, "screened hybrid": 2.32, "r²SCAN+rVV10": 1.54, "rev-vdW-DF2": 1.25, "r²SCAN+rVV10 with spin–orbit coupling": 1.51}}, {"transition": "(0/-1)", "caution": "Some of these results are doubtful; see the notes after them.", "from_the_vacuum_eV": {"HSE06": -4.78, "screened hybrid": -4.77}, "above_the_valence_band_eV": {"HSE06": 2.28, "screened hybrid": 2.73}, "below_the_conduction_band_eV": {"HSE06": -0.1, "screened hybrid": 0.33}, "notes_on_the_results": {"caution": ["The defect overlaps its images, so this value depends on the cell's size."]}}, {"transition": "(-1/-2)", "caution": "Some of these results are doubtful; see the notes after them.", "from_the_vacuum_eV": {"HSE06": -4.36, "screened hybrid": -4.34}, "above_the_valence_band_eV": {"HSE06": 2.7, "screened hybrid": 3.16}, "below_the_conduction_band_eV": {"HSE06": -0.51, "screened hybrid": -0.1}, "notes_on_the_results": {"caution": ["The defect overlaps its images, so this value depends on the cell's size."]}}], "agreement_of_the_methods": "HSE06, r²SCAN+rVV10 and rev-vdW-DF2 agree on the sign of the formation energy from the elements, and span 0.48 eV, or 33% of the largest. HSE06, screened hybrid, r²SCAN+rVV10 and rev-vdW-DF2 agree on its charge at mid-gap. From the vacuum, the 4 functionals' (+2/+1) levels span 0.13 eV, or 6% of HSE06's gap. From the vacuum, the 4 functionals' (+1/0) levels span 0.21 eV, or 10% of HSE06's gap. From the vacuum, the 2 functionals' (0/-1) levels span 0.01 eV, or 0% of HSE06's gap. From the vacuum, the 2 functionals' (-1/-2) levels span 0.02 eV, or 1% of HSE06's gap.", "states": [{"charge": 2, "method": "HSE06", "net_spin_μB": 0, "structure": "One Pt lies 0.40 Å beyond the sheet's outer plane of atoms, with 3 S at 2.12 and 2.40 (×2) Å and 3 Hf at 2.83 (×2) and 3.43 Å. Of the host's atoms, these have drawn apart: Hf–S from 2.55 to 3.55 Å (×2). The sheet bends by 0.2 Å across the cell.", "Bader_charges_e": ["Pt -0.06"], "one_electron_levels_in_the_gap_eV": {"HSE06": ["1.18: empty, 61% on S, 29% on Pt, 10% on Hf"], "r²SCAN+rVV10 with spin–orbit coupling": ["0.52 (×2): empty"]}, "charge_correction_eV": 1.92, "nearest_atoms": ["Pt 0.00 0.00 1.70", "S 0.00 -2.08 2.11", "S -1.68 1.67 1.33", "S 1.68 1.67 1.33", "Hf -1.96 -0.36 -0.30", "Hf 1.96 -0.36 -0.30", "S 0.00 0.61 -1.66", "Hf 0.00 2.78 -0.31", "S 3.60 -1.40 1.30", "S -3.60 -1.40 1.31"], "next_states_found": [{"higher_by_eV": {"HSE06": 0.06}, "net_spin_μB": 0, "structure": "One Pt lies 0.43 Å beyond the sheet's outer plane of atoms, in a hollow, with 3 S at 2.21 and 2.31 (×2) Å and 2 Hf at 2.64 and 3.62 Å. Of the host's atoms, these have drawn apart: Hf–S from 2.55 to 3.95 Å. The sheet bends by 0.3 Å across the cell."}, {"higher_by_eV": {"HSE06": 0.12}, "net_spin_μB": 2, "structure": "One Pt lies 0.57 Å beyond the sheet's outer plane of atoms, in line with a site of S on the sheet's far side along the normal, with 3 S at 2.28 Å and 3 Hf at 2.98 Å."}]}, {"charge": 1, "method": "HSE06", "net_spin_μB": 1, "structure": "One Pt lies 0.56 Å beyond the sheet's outer plane of atoms, in line with a site of S on the sheet's far side along the normal, with 3 S at 2.26 and 2.34 (×2) Å and 3 Hf at 2.87 (×2) and 3.01 Å.", "largest_moments_μB": ["Pt 0.43", "S 0.12", "S 0.09", "S 0.09"], "Bader_charges_e": ["Pt -0.04"], "one_electron_levels_in_the_gap_eV": {"HSE06": ["0.14: down, filled, 79% on S, 13% on Pt, 8% on Hf", "0.95: down, empty, 49% on S, 37% on Pt, 15% on Hf"], "r²SCAN+rVV10 with spin–orbit coupling": ["0.04: filled", "0.09: filled", "0.13: filled", "0.32: empty"]}, "charge_correction_eV": 0.5, "nearest_atoms": ["Pt 0.00 0.00 2.06", "S 0.00 -2.23 1.67", "S 1.90 1.28 1.58", "S -1.89 1.28 1.58", "Hf -1.84 -0.94 0.08", "Hf 1.85 -0.94 0.08", "Hf 0.00 2.26 0.07", "S 0.00 0.11 -1.34"], "next_states_found": [{"higher_by_eV": {"HSE06": 0.11}, "net_spin_μB": 1, "structure": "One Pt lies 0.46 Å beyond the sheet's outer plane of atoms, in a hollow, with 3 S at 2.24 and 2.41 (×2) Å and 3 Hf at 2.57, 3.65 and 3.70 Å. Of the host's atoms, these have drawn apart: Hf–S from 2.55 to 3.90 Å. The sheet bends by 0.2 Å across the cell."}]}, {"charge": 0, "method": "HSE06", "net_spin_μB": 0, "structure": "One Pt lies 0.55 Å beyond the sheet's outer plane of atoms, in line with a site of S on the sheet's far side along the normal, with 3 S at 2.34 Å and 3 Hf at 2.85 Å.", "Bader_charges_e": ["Pt -0.22"], "one_electron_levels_in_the_gap_eV": {"HSE06": ["0.20 (×2): filled, 71% on S, 19% on Pt, 10% on Hf"], "r²SCAN+rVV10 with spin–orbit coupling": ["0.17 (×4): filled"]}, "nearest_atoms": ["Pt 0.00 0.00 2.10", "S 1.98 1.15 1.62", "S 0.00 -2.29 1.62", "S -1.98 1.14 1.62", "Hf 1.82 -1.05 0.19", "Hf 0.00 2.10 0.18", "Hf -1.82 -1.05 0.18", "S 0.00 0.00 -1.29"], "next_states_found": [{"higher_by_eV": {"HSE06": 0.14}, "net_spin_μB": 0, "structure": "One Pt lies 0.43 Å beyond the sheet's outer plane of atoms, with 2 S at 2.25 and 2.32 Å and 3 Hf at 2.57, 2.85 and 3.24 Å. Of the host's atoms, these have drawn apart: Hf–S from 2.55 to 3.77 Å. The sheet bends by 0.2 Å across the cell."}]}, {"charge": -1, "method": "HSE06", "net_spin_μB": 1, "structure": "One Pt lies 0.50 Å beyond the sheet's outer plane of atoms, in line with a site of S on the sheet's far side along the normal, with 3 S at 2.34 Å and 3 Hf at 2.81 Å. The sheet bends by 0.1 Å across the cell.", "largest_moments_μB": ["Hf 0.06", "Hf 0.06", "Hf 0.06"], "Bader_charges_e": ["Pt -0.29"], "one_electron_levels_in_the_gap_eV": {"HSE06": ["0.20 (×2): up, filled, 71% on S, 19% on Pt, 10% on Hf", "1.99: up, filled, 55% on Hf, 41% on S, 5% on Pt", "0.21 (×2): down, filled, 70% on S, 20% on Pt, 10% on Hf"]}, "charge_correction_eV": 0.43, "nearest_atoms": ["Pt 0.00 0.00 2.05", "S 1.99 1.16 1.65", "S -0.01 -2.30 1.65", "S -2.00 1.15 1.65", "Hf 1.82 -1.05 0.19", "Hf 0.00 2.10 0.19", "Hf -1.82 -1.05 0.18", "S 0.00 0.00 -1.30"]}, {"charge": -2, "method": "HSE06", "net_spin_μB": 0, "structure": "One Pt lies 0.44 Å beyond the sheet's outer plane of atoms, in line with a site of S on the sheet's far side along the normal, with 3 S at 2.35 Å and 3 Hf at 2.78 Å. The sheet bends by 0.2 Å across the cell.", "Bader_charges_e": ["Pt -0.36"], "one_electron_levels_in_the_gap_eV": {"HSE06": ["0.22 (×2): filled, 70% on S, 20% on Pt, 11% on Hf", "2.02: filled, 55% on Hf, 41% on S, 5% on Pt"]}, "charge_correction_eV": 1.81, "nearest_atoms": ["Pt 0.00 0.00 2.02", "S 2.01 1.16 1.69", "S -2.01 1.16 1.69", "S 0.00 -2.32 1.69", "Hf 0.00 2.10 0.20", "Hf 1.82 -1.05 0.21", "Hf -1.82 -1.05 0.20", "S 0.00 0.00 -1.29"]}], "lowest_neutral_shapes_of_the_search": [{"method": "r²SCAN+rVV10, roughly, in the small cell", "above_the_lowest_eV": 0.0, "net_spin_μB": 0, "structure": "One Pt lies 0.52 Å beyond the sheet's outer plane of atoms, in line with a site of S on the sheet's far side along the normal, with 3 S at 2.31 and 2.33 (×2) Å and 3 Hf at 2.83 Å."}, {"method": "r²SCAN+rVV10, roughly, in the small cell", "above_the_lowest_eV": 0.18, "net_spin_μB": 0, "structure": "One Pt lies 0.38 Å beyond the sheet's outer plane of atoms, with 2 S at 2.25 and 2.31 Å and 3 Hf at 2.55, 2.82 and 3.18 Å. Of the host's atoms, these have drawn apart: Hf–S from 2.54 to 3.72 Å."}, {"method": "r²SCAN+rVV10, roughly, in the small cell", "above_the_lowest_eV": 0.27, "net_spin_μB": 0, "structure": "One Pt lies 0.26 Å beyond the sheet's outer plane of atoms, in a hollow, with 2 S at 2.28 Å and 3 Hf at 2.52, 2.96 and 2.98 Å. Of the host's atoms, these have drawn apart: Hf–S from 2.54 to 3.42 Å and Hf–S from 2.54 to 3.46 Å."}, {"method": "r²SCAN+rVV10, roughly, in the small cell", "above_the_lowest_eV": 0.74, "net_spin_μB": 0, "structure": "One Pt lies 0.73 Å beyond the sheet's outer plane of atoms, in line with a site of Hf along the normal, with 3 S at 2.32 and 2.37 (×2) Å and 1 Hf at 2.49 Å. Of the host's atoms, these have drawn apart: Hf–S from 2.54 to 3.02 Å."}], "run_times": ["r²SCAN+rVV10 single point in our DFT code (36 atoms): 14 s on 4 vCPUs (AMD EPYC).", "r²SCAN+rVV10 rough relaxations of the search, up to eight in turn, in our DFT code, 17 runs (37 atoms): 143 to 2,040 s each on 4 vCPUs (AMD EPYC, Intel Xeon).", "relaxations with a learned potential, and not DFT (37 atoms): 12 s on one shared H100.", "relaxations with the learned potential PET-MAD, and not DFT (37 atoms): 137 s on 16 vCPUs (AMD EPYC).", "r²SCAN+rVV10 single point in our DFT code, 5 runs (108 to 109 atoms): 45 to 268 s each on 16 vCPUs (AMD EPYC, Intel Xeon).", "r²SCAN+rVV10 relaxation in our DFT code, 14 runs (109 atoms): 101 to 483 s each on 16 vCPUs (AMD EPYC, Intel Xeon).", "HSE06 single point in our DFT code (108 atoms): 17 s on one H200.", "HSE06 relaxation in our DFT code, 7 runs (109 atoms): 13 to 33 s each on one H200.", "HSE06 relaxation in our DFT code, 6 runs (109 atoms): 152 to 595 s each on 16 vCPUs (AMD EPYC, AMD EPYC 9755, Intel Xeon).", "HSE06 search for a lower electronic state in our DFT code, 4 runs (109 atoms): 33 to 47 s each on one H200.", "HSE06 search for a lower electronic state in our DFT code, 2 runs (109 atoms): 3,614 to 4,193 s each on 16 vCPUs (AMD EPYC, AMD EPYC 9755).", "r²SCAN+rVV10 search for a lower electronic state in our DFT code, 4 runs (109 atoms): 385 to 670 s each on 16 vCPUs (AMD EPYC, Intel Xeon).", "screened hybrid single point in our DFT code (108 atoms): 819 s on 16 vCPUs (AMD EPYC).", "screened hybrid single point with a search for a lower electronic state in our DFT code, 4 runs (109 atoms): 67 to 174 s each on one H200.", "rev-vdW-DF2 single point in our DFT code (108 atoms): 30 s on 16 vCPUs (AMD EPYC).", "rev-vdW-DF2 relaxation with a search for a lower electronic state in our DFT code, 5 runs (109 atoms): 114 to 308 s each on 16 vCPUs (AMD EPYC, Intel Xeon).", "r²SCAN+rVV10 spin–orbit single point in our DFT code (108 atoms): 107 s on 32 vCPUs (AMD EPYC).", "r²SCAN+rVV10 spin–orbit single point with a search for a lower electronic state in our DFT code, 3 runs (109 atoms): 24 to 40 s each on one H200.", "screened hybrid single point with a search for a lower electronic state in our DFT code (109 atoms): 2,152 s on 32 vCPUs (AMD EPYC)."]}